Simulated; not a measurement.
{"formula": "SrMg2Ag4Al", "space_group": "R-3m", "property": "relaxed structure and formation energy", "method": {"name": "r²SCAN", "program": "dft", "known_error": "On alloys and other crystals with few anions or none in our tests, it missed measured formation enthalpies by 0.05 eV per atom and volumes by 1.5% on average. Its competing phases and elements may have used any of our builds. Put on one zero, their energies agreed within 0.13 meV per atom in nine of ten, but about one magnetic run in fifty ended in another state."}, "notes": ["A learned potential took the relaxation's first steps, and DFT finished it. No distortion of lower symmetry was looked for, except any that an order of spins or orbitals brings, so the crystal may be unstable against one.", "The hull is built from a list of measured and predicted phases of these elements, in the same method. Most of those were relaxed by a learned potential and then loosely by DFT, which in a few left the potential's cell as it was.", "In our tests the cohesive energies of 22 transition metals missed by 0.4 eV per atom on average, and a compound carries its elements' errors in proportion.", "The states at the Fermi level are averaged over about 0.1 eV.", "A label such as Ag1 counts that element's sites, in the structure's order.", "The formation energy is relative to fcc Sr (ferromagnetic in r²SCAN, unlike the real metal; the moments lower that metal by about 8 meV per Sr atom), hcp Mg, fcc Ag and fcc Al.", "Our list of phases has no other structure of this formula, so none was compared."], "values": {"formation_energy_eV_per_atom": -0.154, "energy_above_hull_meV_per_atom": 99, "cohesive_energy_eV_per_atom": 2.69, "band_gap_eV": 0.0, "states_at_fermi_level_per_eV_per_atom": 0.41, "unenhanced_sommerfeld_coefficient_mJ_per_K2_per_mol_of_atoms": 0.97, "density_g_per_cm3": 5.73, "volume_Å3_per_atom": 21.53, "magnetic_order": "none", "dimensions_of_bonding": 3, "is_polar": false, "nearest_neighbours_Å": {"Ag–Al": 2.62, "Mg–Ag": 2.74, "Sr–Ag": 3.37}, "neighbours": {"Sr": "8 Ag (6 at 3.37 and 2 at 3.77 Å) and 6 Mg at 3.82 Å", "Mg": "7 Ag (3 at 2.74 and 4 at 2.85 Å), 3 Al at 3.29 Å and 3 Sr at 3.82 Å", "Ag1": "3 Al at 2.81 Å, 4 Mg at 2.85 Å, 6 Ag (3 at 3.16 and 3 at 3.22 Å) and 1 Sr at 3.77 Å", "Ag2": "1 Al at 2.62 Å, 3 Mg at 2.74 Å, 3 Ag at 3.16 Å and 3 Sr at 3.37 Å", "Al": "8 Ag (2 at 2.62 and 6 at 2.81 Å) [cube]"}, "lowest_mixture_of_other_formulas": [{"formula": "MgAg", "space_group": "Pm-3m", "share_of_atoms": 0.5, "formation_energy_eV_per_atom": -0.211, "structure_is_from": "the Materials Project"}, {"formula": "SrAg2", "space_group": "Imma", "share_of_atoms": 0.25, "formation_energy_eV_per_atom": -0.287, "structure_is_from": "the Materials Project"}, {"formula": "SrAg2Al3", "space_group": "P6/mmm", "share_of_atoms": 0.25, "formation_energy_eV_per_atom": -0.302, "structure_is_from": "Alexandria"}], "energy_above_that_mixture_meV_per_atom": 99}, "structure": {"cell": {"a": 4.606, "c": 28.119}, "sites": [["Sr", "3a", 0, 0, 0], ["Mg", "6c", 0, 0, 0.2358], ["Ag", "6c", 0, 0, 0.1342], ["Ag", "6c", 0, 0, 0.4069], ["Al", "3b", 0, 0, 0.5]], "relaxed_in": "r²SCAN", "before_relaxation": {"source": "a calculated one from the Alexandria database", "space_group": "R-3m", "cell": {"a": 4.657, "c": 28.007}, "sites": [["Sr", "3a", 0, 0, 0], ["Mg", "6c", 0, 0, 0.2366], ["Ag", "6c", 0, 0, 0.134], ["Ag", "6c", 0, 0, 0.4051], ["Al", "3b", 0, 0, 0.5]]}}, "notes_on_the_results": {"notes": ["No lower state came from starting with parallel spins."]}, "run_times": {"relaxation_and_ground_state": ["The learned potential PET-MAD, first guess at the structure, which DFT may not use (8 atoms): 14 s on 4 vCPUs (AMD EPYC).", "r²SCAN single point, 5 runs (8 atoms): from 9 s (50 k-points, spin-polarised) to 20 s (242 k-points, spin-polarised, light settings) on 4 vCPUs (Intel Xeon), summing to 60 s.", "r²SCAN relaxation, 2 runs (8 atoms): 9 s (578 k-points, 4 steps) and 12 s (256 k-points, 5 steps) on 16 vCPUs (Intel Xeon).", "r²SCAN single point with band energies (8 atoms, 338 k-points, bands at 154 k-points): 7 s on 16 vCPUs (Intel Xeon).", "Together these used 12 vCPU-minutes."]}}